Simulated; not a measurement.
{"material": "amorphous Bi₄₀Ga₂₇Ti₁₆Te₁₇ oxide", "family": "optical oxide films and glasses", "design": {"base": "Bi", "second": "Ti", "second_percent": 16, "third": "Te", "third_percent": 17, "fourth": "Ga", "fourth_percent": 27}, "nominal_atomic_percent": {"Bi": 15.01, "Ga": 10.13, "O": 62.48, "Te": 6.38, "Ti": 6.0}, "method": "The learned potential PET-MAD-S 1.6 cooled 6 melts of about 100 atoms (starting temperature 3200 to 3800 K) at 70 to 83 K/ps, with its pressure corrected to DFT's, to 45% of their starting temperature, and then to 300 K in a few ps. r²SCAN+rVV10 then relaxed each glass's atoms and volume at 0 K. Springs kept the hot anions from pairing. So fast a quench leaves more disorder than a real glass has, and the composition may really crystallise or unmix. VASP then calculated the cells in r²SCAN+rVV10 at one k-point, without spin. A cell counts as relaxed if no force is over 0.15 eV/Å. A learned potential proposes how the ions follow a strain or a field, and directions in which it slides are pinned. That can leave one cell's modulus a fifth too high. The moduli are Voigt's averages, an upper bound. Neighbours are counted within 1.32 times the cation's usual distance to its three nearest anions, and their means are over the cations. The mean bond length averages each kind of bond's median. The formation energy is from the elements' crystals and molecules, whose runs had their own cutoff and k-meshes, with no correction. The electrons' responses are plain r²SCAN's. ε∞ and the Born charges are from our DFT code, by perturbation theory on a 3×3×3 mesh, and the ions' part of κ from its r²SCAN+rVV10 forces at one k-point. For the charges and the ions' part, our DFT code first relaxed each cell's atoms and volume again, in r²SCAN+rVV10. ε∞, the other values and any relaxed structure shown are of the cells as VASP had relaxed them. The spectrum is VASP's, of independent electrons on a 2×2×2 mesh, with the empty bands raised by HSE06's shift. Tauc's line is fitted where α is 30,000 to 200,000 per cm, and no gap is given where it ends well below the cells' lowest transitions. The index is at 633 nm, from our DFT code's ε∞, with that spectrum's dispersion.", "check_against_measurements": {"summary": "Against measurements on dense films and bulk glasses of oxides and oxynitrides, this method's mean error, and its root-mean-square error in a change, were: density 1% low and 5% (45 cases); Young's modulus 18% low and 21% (29 cases); index 1% high and 3% (34 cases); dielectric constant κ 3% low and 37% (76 cases); Tauc gap 13% low and 23% (31 cases, and 1 with no value). Over amorphous materials of all sorts, they were 1% high and 2% for 50 bond lengths, and 1% high and 13% for 53 coordination numbers. No formation energy or thermal conductivity was compared. Those cases had ε∞, the Born charges and the forces from VASP, so the index and κ with our DFT code's haven't been compared with measurements.", "properties": {"density": {"bar": "met", "least_change_taken_as_resolved": "12%"}, "Young's modulus": {"bar": "missed, with an error in a change of 21% (23% among films), against a bar of 11% and 64% for predicting no change", "least_change_taken_as_resolved": "26%"}, "refractive index": {"bar": "missed, with an error in a change of 4.1% among films, against a bar of 3.5% and 19% for predicting no change", "least_change_taken_as_resolved": "7%"}, "dielectric constant κ": {"bar": "missed, with an error in a change of 37% (45% among films), against a bar of 15% and 90% for predicting no change", "least_change_taken_as_resolved": "57%"}, "Tauc gap": {"bar": "missed, with an error in a change of 23%, against a bar of 9% and 39% for predicting no change", "least_change_taken_as_resolved": "26%"}, "mean bond length": {"bar": "missed, with an error in a change of 2.7% among films, against a bar of 2% and 22% for predicting no change", "least_change_taken_as_resolved": "4%"}, "mean coordination number": {"bar": "missed, with an error in a change of 13% (15% among films), against a bar of 10% and 69% for predicting no change", "least_change_taken_as_resolved": "17%"}}}, "density_g_per_cm3": {"mean": 6.582, "standard_error": 0.059, "cells": 6}, "youngs_modulus_gpa": {"mean": 62.758, "standard_error": 1.632, "cells": 5}, "refractive_index": {"mean": 2.23, "standard_error": 0.011, "cells": 4}, "static_dielectric_constant": {"mean": 22.383, "standard_error": 1.426, "cells": 4}, "tauc_gap_ev": {"mean": 3.758, "standard_error": 0.059, "cells": 4}, "mean_coordination": {"mean": 5.018, "standard_error": 0.042, "cells": 6}, "mean_bond_length_angstrom": {"mean": 2.105, "standard_error": 0.004, "cells": 6}, "formation_energy_ev_per_atom": {"mean": -1.818, "standard_error": 0.009, "cells": 6}, "reuss_lower_bound_on_youngs_modulus_gpa": 54.554, "neighbours": {"Bi": {"O": {"number": 5.778, "median_distance_angstrom": 2.341}}, "Ga": {"O": {"number": 4.533, "median_distance_angstrom": 1.885}}, "O": {"Bi": {"number": 1.394, "median_distance_angstrom": 2.341}, "Ga": {"number": 0.729, "median_distance_angstrom": 1.885}, "Te": {"number": 0.383, "median_distance_angstrom": 1.924}, "Ti": {"number": 0.507, "median_distance_angstrom": 1.908}}, "Te": {"O": {"number": 3.763, "median_distance_angstrom": 1.924}}, "Ti": {"O": {"number": 5.25, "median_distance_angstrom": 1.908}}}, "spectrum": {"note": "Near and below the gap it includes the defect states that so fast a quench leaves.", "photon_energy_ev": [2.8, 3.3, 3.8, 4.3, 4.8, 5.3, 5.8, 6.3, 6.8], "epsilon_2": [0.0, 0.0, 0.044, 0.825, 2.445, 3.962, 5.396, 5.827, 6.031]}, "notes_on_the_results": {"remarks": ["Cell 6 gave no elastic constants. They came out unstable, which this method's noise can cause.", "HSE06's highest filled and lowest empty levels at Γ, which may be a defect's, lie 3.98, 3.74, 3.66, 3.80 eV apart in the cells. It puts the six levels on each side of the gap 0.90 eV further apart, on average, than r²SCAN does.", "Tauc's line is fitted to the cells' mean r²SCAN spectrum of independent electrons, raised by that much, where α is 30,000 to 200,000 cm⁻¹. α first reaches 10,000 cm⁻¹ at 3.95 eV and 100,000 cm⁻¹ at 4.50 eV.", "The cells' own indices are 2.238, 2.246, 2.240, 2.197, and those cells' mean density is 6.635 g/cm³."]}, "run_times": ["r²SCAN response to a field in our DFT code, 8 runs (96 to 101 atoms): 32 to 39 s each on one H100.", "r²SCAN+rVV10 relaxation in our DFT code, 4 runs (96 to 101 atoms): 82 to 237 s each on 8 vCPUs (AMD EPYC, Intel Xeon).", "r²SCAN+rVV10 force constants in our DFT code, along moves proposed by the learned potential PET-MAD-S 1.6, 4 runs (96 to 101 atoms): 177 to 286 s each on 8 vCPUs (AMD EPYC, Intel Xeon)."]}